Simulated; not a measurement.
{"what": "The passage of one Ar atom from the gas through graphene with a Stone–Wales defect.", "series": ["Gases through graphene with a Stone–Wales defect (the gas changes)", "Ar through openings in graphene (the opening changes)", "Ar through sheets with a Stone–Wales defect (the sheet changes)"], "method": "Plane-wave PAW DFT in VASP 6.6.1, with Gaussian smearing of 0.05 eV, and a correction of the energy for the cell's dipole. Structures, and every value that names no other method, are from r²SCAN+rVV10 on a shifted 2×2 k-mesh, at its own lattice constant. Structures, paths and vibrations are on quicker settings (450 eV, coarser grids and softer datasets), and the values under energies are single points at 500 eV. At each minimum and top the next lower total moment was tried too. So was the next higher, if the free guest and the empty sheet have that much, if moments were opposed, or if the gap for turning a spin was under 1.2 eV. Where a low-lying state had two or more unpaired electrons on separate atoms, one start with those opposed was tried as well. The values of HSE06+D3(BJ), rev-vdW-DF2, RPBE+D3(0) are single points at those structures, from r²SCAN+rVV10's lowest spin state and any of another total within 0.4 eV, and not their own minima or saddles. D3 is added by the library dftd3, with no three-body term. Each value under energies includes the change that r²SCAN+rVV10 gave on a shifted 4×4 k-mesh. The periodic cell is neutral, with one guest, and the sheet free-standing, with no substrate or field. Spin is collinear, with no spin–orbit coupling. Energies are static, with no zero-point or thermal terms, except where they say so.", "search": "The learned potential PET-MAD-S 1.6 proposed the structures. It relaxed the gas from 36 random places and turns within the sheet, each at a fixed height and within 2.1 Å of the defect's middle, and from ten above it. From 4 of the lowest of those in which the gas and the sheet stayed whole, it pulled the gas out to both sides, which gave 1 whole way through. r²SCAN+rVV10 followed the lowest from end to end, by our own optimiser: each image was relaxed across the path, with a spring to its proposed place, and the saddles of any highest humps were then converged with no spring. A saddle's order was tested only in the gas's own vibrations. Minima were relaxed in r²SCAN+rVV10 with every atom free and the cell fixed. No way was tried on which the gas comes out in pieces or changes atoms with the sheet, and reactions weren't searched for, so a lower route or minimum may exist.", "lab_check": "This kind missed four of its five marks against measurements, in r²SCAN+rVV10, one of them only for want of two rates. The barriers out of bilayer silica's cage for Ar, Kr and Xe are 1% under, 11% over and 22% over those that we infer from release temperatures on Ru (Zhong et al., Adv. Funct. Mater. 29, 1806583), so their rise from Ar to Xe is 57% too steep. Ten wells on graphene are 19% deeper in all than values scaled from graphite's, and neon's twice as deep. Three wells' heights are within 4%. Of twelve measured limits on rates through perfect sheets, ten are met, and for two we have no rate. We found no measured barrier for a known vacancy, boundary or hole, so those are unchecked.", "known_errors": "The search can miss a lower path or minimum. Eight random cases were searched again, harder and from another seed: seven gave the same within 2 meV, and one a top 16% higher. In cells 1.8 times as large, three cases on graphene and h-BN had tops and wells within 7%. The other functionals are at the main one's lattice constant, so part of their spread is strain. In graphene and h-BN, RPBE gains about 0.8 eV for each Å by which the sheet's bonds lengthen in all, which can be most of a low barrier, and rev-vdW-DF2 a third of that. On the chalcogenides that turns the relaxations' noise into up to 0.01 eV, or all of helium's well. ", "definitions": "Energies count from the free, relaxed gas and the empty sheet, unless they say otherwise. The path runs from above the sheet to below it. A height is that of the gas's centre of mass over the sheet's middle plane, as that lies about the opening. A well is a minimum in which the gas is whole, and none of its atoms lies within 1.2 times their covalent radii's sum of one of the sheet's. A minimum that fails that test counts as bonded, but for a noble gas's. The energy that is simply called the well's is that of the lowest before the path's first hump, or where the faces are alike, of any deeper one after its last, whose mirror image would come first. One within the opening is any between the first and last humps, and can lie outside the sheet. The contacts are the shortest, and the tightest for the atoms' covalent radii, and needn't be whole shells. An element's widening is the mean move, away from the gas and within the sheet's plane, of its atom that is nearest to the gas and any up to 0.3 Å further.", "empty_sheet": {"cell": "C72", "lattice_constant_A": 2.456, "faces_are_alike": true, "widest_straight_channel_radius_to_the_nuclei_A": 1.5, "buckling_A": 1.26, "cell_moment_muB": 0, "about": "It was relaxed from the lowest form that an earlier search, in our DFT code, had found from starts near the plain cut. One whose atoms have hopped to other sites could be lower.", "largest_move_as_the_opening_relaxed_A": 0.67}, "free_gas": {"moment_muB": 0}, "energies": {"top_over_the_free_gas_eV": {"r²SCAN+rVV10": 14.22, "HSE06+D3(BJ)": 14.63, "rev-vdW-DF2": 13.65, "RPBE+D3(0)": 14.04}, "well_over_the_free_gas_eV": {"r²SCAN+rVV10": -0.109, "HSE06+D3(BJ)": -0.104, "rev-vdW-DF2": -0.099, "RPBE+D3(0)": -0.082}, "top_over_the_well_eV": {"r²SCAN+rVV10": 14.33, "HSE06+D3(BJ)": 14.74, "rev-vdW-DF2": 13.75, "RPBE+D3(0)": 14.13}}, "agreement": {"top_over_the_free_gas": "The 4 functionals span 0.98 eV (7% of r²SCAN+rVV10's value), and agree on the sign.", "well_over_the_free_gas": "The 4 functionals span 0.027 eV (25% of r²SCAN+rVV10's value), and agree on the sign."}, "the_gas's_vibrations_per_cm": {"about": "Harmonic, with the sheet held still, and negative where imaginary. Those under about 100 are within the noise.", "at_the_top": [346, 516], "along_the_path": -199}, "what_zero_point_energy_would_add_to_the_top_eV": 0.053, "rates": {"about": "Passages a second through one opening, from the gas at 1 bar, by harmonic transition-state theory with no tunnelling: the prefactor times exp(−top/kT). The prefactor has the ideal gas's free energy, and its vibrations and zero-point energy, free and at the top, with the sheet held still and soft or imaginary modes taken as at least 50 cm⁻¹. It counts one saddle, however many alike there are, and assumes that the opening is empty, so it's rough, by a factor of ten or more. A method whose rate would exceed that at which the gas arrives at the channel is left out.", "at_25_C": {"the_gas's_entropy_J_per_mol_K": 155, "log10_of_arrivals_per_s": 8.2, "log10_of_the_prefactor_per_s": 5.0, "log10_of_the_rate_per_s": {"r²SCAN+rVV10": -235.4, "HSE06+D3(BJ)": -242.3, "rev-vdW-DF2": -225.7, "RPBE+D3(0)": -232.3}, "spread_in_decades": 16.6}, "at_400_C": {"the_gas's_entropy_J_per_mol_K": 172, "log10_of_arrivals_per_s": 8.1, "log10_of_the_prefactor_per_s": 5.3, "log10_of_the_rate_per_s": {"r²SCAN+rVV10": -101.1, "HSE06+D3(BJ)": -104.2, "rev-vdW-DF2": -96.9, "RPBE+D3(0)": -99.8}, "spread_in_decades": 7.3}}, "well_before_the_top": {"height_A": 3.1, "from_the_axis_A": 1.82, "closest_contacts_A": ["Ar to C 3.52", "Ar to C 3.53", "Ar to C 3.66", "Ar to C 3.67", "Ar to C 3.69", "Ar to C 3.79"], "bader_charge_e": 0.0, "largest_move_of_a_sheet_atom_A": 0.03, "cell_moment_muB": 0}, "top_of_the_path": {"from_the_axis_A": 2.13, "closest_contacts_A": ["Ar to C 1.72", "Ar to C 1.96"], "bader_charge_e": 0.18, "widening_A": {"C": 0.55}, "largest_move_of_a_sheet_atom_A": 1.82, "sheet_bonds_opened": ["C–C from 1.45 to 3.64 Å"], "cell_moment_muB": 0, "energy_of_deforming_the_sheet_alone_eV": 8.93}, "path": {"about": "In r²SCAN+rVV10 on the quicker settings and the coarser mesh, with the smearing's entropy. Here energies count from the first image, in which the gas is already near the sheet, at about -0.08 eV from the free gas. The images include the saddles that were climbed. The others are only roughly relaxed, on springs, and can lie a few per cent over those. Of two humps that mirror each other only one was climbed.", "images_eV": [0.0, -0.02, -0.02, -0.01, -0.02, -0.02, -0.01, 0.14, 0.9, 3.1, 8.28, 12.46, 14.28, 13.17, 10.81, 9.29, 5.2, 1.67, 0.59, 0.14, 0.01, -0.01], "saddles": [{"eV": 14.28}]}, "structures": {"about": "Cartesian positions in Å, from r²SCAN+rVV10, of the guest and then of 24 of the sheet's atoms about its way.", "cell": [[14.737, 0.0, 0.0], [-7.368, 12.762, 0.0], [0.0, 0.0, 14.0]], "empty": ["C -0.31 -0.54 -0.23", "C 0.31 0.54 0.23", "C -1.69 2.41 0.22", "C -0.36 1.84 0.39", "C -1.77 3.87 0.26", "C 0.36 -1.84 -0.39", "C 1.69 -2.41 -0.22", "C 1.77 0.61 0.39", "C 2.93 -0.25 0.22", "C 0.72 2.67 0.63", "C 1.95 1.96 0.63", "C 0.66 4.05 0.57", "C 2.92 -1.69 0.00", "C -5.48 0.32 -0.11", "C -4.24 -0.40 -0.26", "C -4.34 -1.82 -0.39", "C -3.17 -2.60 -0.57", "C -2.93 0.25 -0.22", "C -1.77 -0.61 -0.39", "C -4.18 2.41 0.00", "C -2.92 1.69 0.00", "C -0.66 -4.05 -0.57", "C -1.95 -1.96 -0.63", "C -0.72 -2.67 -0.63"], "well_before_the_top": ["Ar -1.81 -0.20 3.09", "C -0.31 -0.54 -0.25", "C 0.31 0.54 0.20", "C -1.68 2.41 0.20", "C -0.36 1.84 0.37", "C -1.77 3.87 0.26", "C 0.36 -1.84 -0.41", "C 1.69 -2.41 -0.23", "C 1.77 0.61 0.38", "C 2.93 -0.25 0.20", "C 0.72 2.67 0.62", "C 1.95 1.96 0.62", "C 0.66 4.04 0.57", "C 2.92 -1.69 -0.01", "C -5.48 0.32 -0.12", "C -4.24 -0.40 -0.27", "C -4.34 -1.82 -0.38", "C -3.17 -2.60 -0.57", "C -2.93 0.25 -0.23", "C -1.77 -0.60 -0.41", "C -4.18 2.41 -0.01", "C -2.92 1.69 -0.01", "C -0.66 -4.05 -0.57", "C -1.95 -1.96 -0.63", "C -0.72 -2.67 -0.63"], "top_of_the_path": ["Ar -2.13 -0.06 -0.61", "C 0.04 -0.73 -1.41", "C 0.36 0.39 -0.61", "C -1.77 2.43 0.18", "C -0.44 1.77 -0.15", "C -1.81 3.88 0.26", "C 0.59 -2.03 -0.97", "C 1.80 -2.51 -0.47", "C 1.75 0.54 -0.21", "C 2.95 -0.29 -0.21", "C 0.65 2.60 0.09", "C 1.89 1.90 0.09", "C 0.62 3.99 0.25", "C 3.00 -1.72 -0.29", "C -5.61 0.37 0.31", "C -4.39 -0.34 0.17", "C -4.26 -1.73 -0.33", "C -3.04 -2.53 -0.79", "C -3.31 0.49 0.51", "C -1.22 -1.00 -2.08", "C -4.33 2.54 0.52", "C -3.11 1.85 0.47", "C -0.60 -4.08 -0.38", "C -1.73 -2.18 -1.43", "C -0.57 -2.84 -0.95"]}, "run_times": ["r²SCAN+rVV10 relaxations of the perfect sheet's unit in VASP, at eight lattice constants (2 atoms): 292 s on 8 vCPUs (AMD EPYC).", "r²SCAN+rVV10 relaxation in VASP, with any trials of other spin states, 5 runs (72 to 73 atoms): 597 to 1,137 s each on 16 vCPUs (AMD EPYC, Intel Xeon).", "a search for resting places and paths, by the learned potential PET-MAD-S 1.6 (73 atoms): 1,695 s on 8 vCPUs (Intel Xeon).", "r²SCAN+rVV10 relaxation of one image across its path, in VASP, 24 runs (73 atoms): 178 to 2,206 s each on 16 vCPUs (AMD EPYC, Intel Xeon).", "r²SCAN+rVV10 search for a saddle in VASP, with the guest's vibrations and any trials of other spin states there (73 atoms): 3,074 s on 16 vCPUs (Intel Xeon).", "single points in VASP, with any trials of other spin states, by r²SCAN+rVV10, rev-vdW-DF2, RPBE+D3(0), 3 runs (72 to 73 atoms): 1,383 to 13,865 s each on 16 vCPUs (AMD EPYC, Intel Xeon).", "single points in VASP, with any trials of other spin states, by r²SCAN+rVV10, HSE06+D3(BJ), 3 runs (72 to 73 atoms): 1,512 to 10,379 s each on 32 vCPUs (AMD EPYC, Intel Xeon).", "single points in VASP, with any trials of other spin states, by r²SCAN+rVV10 (72 atoms): 3,747 s on 16 vCPUs (AMD EPYC).", "single points in VASP, with any trials of other spin states, by r²SCAN+rVV10, rev-vdW-DF2, RPBE+D3(0) (1 atoms): 249 s on 8 vCPUs (AMD EPYC).", "single points in VASP, with any trials of other spin states, by r²SCAN+rVV10, HSE06+D3(BJ) (1 atoms): 208 s on 8 vCPUs (AMD EPYC).", "single points in VASP, with any trials of other spin states, by r²SCAN+rVV10 (1 atoms): 88 s on 8 vCPUs (AMD EPYC)."]}